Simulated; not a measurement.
{"formula": "Sc3MgN", "space_group": "Cm", "property": "a calculation that gave no result", "of": {"calculation": "a calculation of field gradients", "settings": {"element": "Sc", "spin_orbit": false}}, "method": {"name": "a calculation of field gradients, for the crystal as relaxed in r²SCAN", "program": "dft"}, "notes": ["The remaining notes are on the crystal's structure and ground state.", "r²SCAN can give a metal moments that are too large, or that the real one lacks, and can choose the wrong order."], "structure": {"cell": {"a": 21.95, "b": 3.231, "c": 5.545, "beta": 104.13}, "sites": [["Sc", "2a", 0, 0, 0], ["Sc", "2a", 0.114, 0, 0.7717], ["Sc", "2a", 0.2459, 0, 0.5394], ["Sc", "2a", 0.367, 0, 0.0162], ["Sc", "2a", 0.4982, 0, 0.494], ["Sc", "2a", 0.6144, 0, 0.2772], ["Mg", "2a", 0.7411, 0, 0.0369], ["Mg", "2a", 0.872, 0, 0.5266], ["N", "2a", 0.0565, 0, 0.3873], ["N", "2a", 0.5579, 0, 0.8859]], "relaxed_in": "r²SCAN", "starting_structure": "a calculated one from the Alexandria database"}, "ground_state": {"method": "r²SCAN", "program": "dft", "energy_above_hull_meV_per_atom": 62, "magnetic_order": "ferromagnetic"}, "notes_on_the_results": {"notes": ["The electrons settled in another state when they were calculated again.", "The remaining notes are on the crystal's structure and ground state.", "The crystal lies 62 meV per atom above another structure of this formula, one from Alexandria in space group Pm-3m."]}, "run_times": {"this_calculation": ["r²SCAN single point with electric field gradients, with its SCF unconverged (10 atoms, 2,160 k-points, spin-polarised): 12 min on 16 vCPUs (AMD EPYC).", "r²SCAN single point with electric field gradients (10 atoms, 2,160 k-points, spin-polarised): 13 min on 16 vCPUs (AMD EPYC).", "r²SCAN single point with electric field gradients (10 atoms, 2,160 k-points, spin-polarised): 18 min on 32 vCPUs (AMD EPYC).", "Together these used 17 vCPU-hours."]}}